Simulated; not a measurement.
{"formula": "MoC", "space_group": "P6_3/mmc", "property": "the elastic constants, and the bulk, shear and Young's moduli, in HSE06", "method": {"name": "small strains in HSE06, starting from the crystal as relaxed in HSE06", "program": "dft", "run_in": "HSE06", "as_run": ["The DFT code strained the relaxed crystal in HSE06. Its stresses are corrected for a coarse k-mesh by runs of r²SCAN. r²SCAN has next to no gap there, so a second coarse mesh checks that correction."], "in_general": "The crystal is relaxed in HSE06, with D3 dispersion if its ground state is in HSE06+D3 or has layers, chains or molecules, and strained slightly along each independent direction, in its magnetic order. Each cell's atoms are relaxed on a coarse k-mesh, and r²SCAN's change of stress on a fine one corrects for that, except in magnetic, correlated or nearly gapless insulators. The moduli are Hill's means at 0 K. The DFT code relaxes the crystal and each strained cell's atoms, and gives the stresses. Our own scripts combine them and fit the constants.", "caveats": ["Those differ slightly, which adds to the error of any difference between the runs, and can by itself fail a check."]}, "values": {"bulk_modulus_in_HSE06_in_GPa": 377, "shear_modulus_in_HSE06_in_GPa": 144, "Young's_modulus_in_HSE06_in_GPa": 384}, "structure": {"cell": {"a": 3.004, "c": 10.47}, "sites": [["Mo", "4f", "1/3", "2/3", 0.619], ["C", "2a", 0, 0, 0], ["C", "2c", "1/3", "2/3", 0.25]], "relaxed_in": "HSE06", "starting_structure": "a calculated one from the Materials Project"}, "notes_on_the_results": {"notes": ["The DFT code strained the relaxed crystal in HSE06. Its stresses are corrected for a coarse k-mesh by runs of r²SCAN. r²SCAN has next to no gap there, so a second coarse mesh checks that correction.", "Elastic constants in GPa (atoms relaxed under strains of about 2%, x along a and y in the plane of a and b): C₁₁ = 590, C₁₂ = 176, C₁₃ = 339, C₃₃ = 531, C₄₄ = 138.", "A polycrystal, by Hill's mean: bulk modulus 377 GPa, shear modulus 144 GPa, Young's modulus 384 GPa, Poisson's ratio 0.33.", "With 243 k-points on the coarse mesh in place of 192, the bulk and shear moduli are 377 and 141 GPa, and single strains' stiffnesses move by up to 10%.", "Held at HSE06's lattice and not its own, and with its atoms relaxed, r²SCAN gives a bulk modulus of 383 GPa and a shear modulus of 153 GPa."], "on_the_method": {"caveats": ["With 243 k-points on the coarse mesh in place of 192, the bulk and shear moduli are 377 and 141 GPa, and single strains' stiffnesses move by up to 10%."]}}, "run_times": {"this_calculation": ["r²SCAN relaxation in a fixed cell for the elastic constants, 5 runs (8 atoms, 3,388 k-points): from 8 s (3 steps) to 3.3 min (6 steps) on 16 vCPUs, summing to 6.0 min.", "HSE06 relaxation in a fixed cell for the elastic constants, 4 runs (8 atoms, 192 k-points): from 20 s (3 steps) to 2.4 min (5 steps) on 16 vCPUs (AMD EPYC), summing to 6.3 min.", "r²SCAN single point for the elastic constants, 8 runs (8 atoms): from 3 s (192 k-points) to 4 s (243 k-points) on 4 vCPUs (AMD EPYC), summing to 28 s.", "r²SCAN single point for the elastic constants, 2 runs (8 atoms, 3,388 k-points): 7 to 8 s each on 4 vCPUs (AMD EPYC).", "r²SCAN single point for the elastic constants, 2 runs (8 atoms, 3,388 k-points): 17 to 20 s each on 16 vCPUs.", "HSE06 single point for the elastic constants, 4 runs (8 atoms, 243 k-points): 37 to 57 s each on 16 vCPUs, summing to 3.0 min.", "Together these used 4.3 vCPU-hours."]}}